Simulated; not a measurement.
{"formula": "CsCu2PtCl8", "space_group": "R-3", "property": "plasma frequency and Fermi velocity", "method": {"name": "r²SCAN+U+rVV10 (U = 3 eV on Cu)", "program": "The DFT code and BoltzTraP2 26.3.1", "known_error": "In our tests on 28 metals, its plasma frequencies missed the measured ones by 13% in the median and were mostly too high, most of all in the magnets Fe and FeSn, at 1.7 and 2.6 times the measured."}, "notes": ["BoltzTraP2 interpolated the bands from 887 irreducible k-points. The sums over the Fermi surface are at 300 K, without spin–orbit coupling. The plasma frequency is Drude's, unscreened. All electrons are taken to have one mean free path λ, which isn't calculated. Correlations that make electrons heavier are left out.", "These figures depend on the U, and this method can leave a real Mott insulator metallic.", "These are the figures of the magnetic order that is given, and can change much with that order.", "The remaining notes are on the crystal's structure and ground state.", "r²SCAN+U+rVV10 can choose the wrong magnetic order, or give one to a crystal that really has none."], "caution": "The crystal's structure or ground state is in some doubt; see the notes after the results.", "values": {"plasma_frequency_eV": 0.35, "rms_fermi_velocity_1e5_m_per_s": 0.55, "resistivity_times_mean_free_path_1e-16_ohm_m2": 236, "lowest_plasma_frequency_eV": 0.24, "highest_plasma_frequency_eV": 0.39, "resistivity_times_mean_free_path_along_best_axis_1e-16_ohm_m2": 194, "resistivity_times_mean_free_path_along_worst_axis_1e-16_ohm_m2": 414, "spin_polarisation_of_current_percent": -100}, "structure": {"cell": {"a": 6.174, "c": 26.732}, "sites": [["Cs", "3a", 0, 0, 0], ["Cu", "6c", 0, 0, 0.2358], ["Pt", "3b", 0, 0, 0.5], ["Cl", "6c", 0, 0, 0.3177], ["Cl", "18f", 0.0245, 0.3207, 0.5507]], "relaxed_in": "r²SCAN+U+rVV10 (U = 3 eV on Cu)", "starting_structure": "a calculated one from the Alexandria database"}, "ground_state": {"method": "r²SCAN+U+rVV10", "program": "dft", "energy_above_hull_meV_per_atom": 92, "magnetic_order": "ferromagnetic", "kind_of_order_is_decided_in_this_method": false}, "notes_on_the_results": {"notes": ["The plasma frequency is 0.39 eV in the ab plane and 0.24 along c, with a root mean square of 0.35.", "The resistivity times λ is 194 × 10⁻¹⁶ Ω m² in the ab plane and 414 along c, with a harmonic mean of 236.", "The mean plasma frequency is 0.00 eV for the majority spin and 0.35 eV for the minority spin, which add in squares. In these sums the two spins have 0.00 and 0.37 states per eV and atom. With one relaxation time, the current's spin polarisation is 100%, in favour of the minority spin.", "The remaining notes are on the crystal's structure and ground state.", "The magnetic order is undecided, since the lowest states are too close to rank with confidence.", "The Cu ions lie on a symmetry axis and, by a rough count from the net moment, may have their d level partly filled. Uniform strains that split it led to no clearly lower state, but no run started from a Jahn–Teller distortion that alternates from ion to ion. So r²SCAN+U+rVV10 could have missed a gap that needs such a distortion, or an order of the orbitals or charges.", "The ground state's Fermi level lies about 0.1 eV below a gap of about 0.9 eV, with 1 hole between them for every 12 atoms.", "The crystal comes out as a metal with its U, which suits insulators: a U favours moments, and an order of charges or orbitals that would open a gap can be missed."]}, "run_times": {"this_property": ["r²SCAN+U+rVV10 single point with band energies, 8 runs (12 atoms, 384 k-points, spin-polarised): from 15 s (bands at 46 k-points) to 53 s (bands at 320 k-points) on 16 vCPUs, summing to 4.8 min.", "BoltzTraP2, band interpolation and Boltzmann transport, 4 runs (12 atoms, 4 bands): from 3 s (46 irreducible k-points) to 6 s (887 irreducible k-points) on 4 vCPUs (AMD EPYC), summing to 16 s.", "Together these used 78 vCPU-minutes."]}}